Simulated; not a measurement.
{"formula": "TaV2Se4S2", "space_group": "P3m1", "property": "plasma frequency and Fermi velocity", "method": {"name": "r²SCAN+rVV10", "program": "The DFT code and BoltzTraP2 26.3.1", "known_error": "In our tests on 28 metals, its plasma frequencies missed the measured ones by 13% in the median and were mostly too high, most of all in the magnets Fe and FeSn, at 1.7 and 2.6 times the measured."}, "notes": ["BoltzTraP2 interpolated the bands from 355 irreducible k-points. The sums over the Fermi surface are at 300 K, without spin–orbit coupling. The plasma frequency is Drude's, unscreened. All electrons are taken to have one mean free path λ, which isn't calculated. Correlations that make electrons heavier are left out.", "These are the figures of the magnetic order that is given, and can change much with that order.", "The remaining notes are on the crystal's structure and ground state.", "Without a U, r²SCAN+rVV10 can turn an insulating sulfide or selenide with moments into a metal, as r²SCAN did GaV₄S₈ in our tests, though most such metals had no gap in HSE06 either.", "r²SCAN+rVV10 can give a metal moments that are too large, or that the real one lacks, and can choose the wrong order."], "caution": "The crystal's structure or ground state is in some doubt; see the notes after the results.", "structure": {"cell": {"a": 3.33, "c": 19.511}, "sites": [["Ta", "1a", 0, 0, 0], ["V", "1a", 0, 0, 0.3485], ["V", "1b", "1/3", "2/3", 0.6772], ["Se", "1a", 0, 0, 0.596], ["Se", "1a", 0, 0, 0.7582], ["Se", "1b", "1/3", "2/3", 0.2674], ["Se", "1b", "1/3", "2/3", 0.4296], ["S", "1b", "1/3", "2/3", 0.0797], ["S", "1b", "1/3", "2/3", 0.9202]], "relaxed_in": "r²SCAN+rVV10", "starting_structure": "a calculated one from the Alexandria database"}, "values": {"plasma_frequency_eV": 1.27, "rms_fermi_velocity_1e5_m_per_s": 2.39, "resistivity_times_mean_free_path_1e-16_ohm_m2": 83.5, "lowest_plasma_frequency_eV": 0.28, "highest_plasma_frequency_eV": 1.54, "resistivity_times_mean_free_path_along_best_axis_1e-16_ohm_m2": 57.5, "resistivity_times_mean_free_path_along_worst_axis_1e-16_ohm_m2": 866, "spin_polarisation_of_current_percent": 15}, "ground_state": {"method": "r²SCAN+rVV10", "program": "dft", "energy_above_hull_meV_per_atom": 34, "magnetic_order": "ferrimagnetic", "kind_of_order_is_decided_in_this_method": false}, "notes_on_the_results": {"notes": ["The plasma frequency is 1.54 eV in the ab plane and 0.28 along c, with a root mean square of 1.27.", "The resistivity times λ is 57.5 × 10⁻¹⁶ Ω m² in the ab plane and 866 along c, with a harmonic mean of 83.5.", "The mean plasma frequency is 0.96 eV for the majority spin and 0.83 eV for the minority spin, which add in squares. In these sums the two spins have 0.06 and 0.17 states per eV and atom, with root-mean-square velocities of 3.65 and 1.80 × 10⁵ m/s. With one relaxation time, the current's spin polarisation is 15%, in favour of the majority spin.", "The remaining notes are on the crystal's structure and ground state.", "The magnetic order is undecided, since the lowest states are too close to rank with confidence."]}, "run_times": {"this_property": ["r²SCAN+rVV10 single point with band energies, 5 runs (9 atoms, 450 k-points, spin-polarised): from 30 s (bands at 54 k-points) to 74 s (bands at 355 k-points) on 16 vCPUs (AMD EPYC), summing to 4.3 min.", "BoltzTraP2, band interpolation and Boltzmann transport, 3 runs (9 atoms): from 4 s (9 bands, 54 irreducible k-points) to 5 s (9 bands, 355 irreducible k-points) on 4 vCPUs (AMD EPYC), summing to 13 s.", "Together these used 70 vCPU-minutes."]}}